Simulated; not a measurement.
{"material": "P2₁/m Ir₄Si₅(001) on Pmmn Cu₃Al(001)", "family": "joints between two conductors", "design": {"substrate": "Cu3Al", "film": "Ir4Si5", "fit": 1}, "method": "One abrupt interface between two stoichiometric slabs in vacuum, at 0 K, with the film strained to the substrate. Indices are on the axes of each space group's standard setting. Each crystal was relaxed beforehand in r²SCAN+rVV10 in VASP. The learned potential PET-MAD ranked its faces and endings, and with D3 chose the arrangement, and but for magnetic metals and some other magnets set the film's thinning and inner displacements and each slab's far face, which DFT holds as they are. r²SCAN+rVV10 in our DFT code (PAW, 480 eV, dipole correction) relaxed up to 6 Å on each side of the interface, and the same atoms of each slab alone, for up to three pairs of endings. The values are those of the pair with the highest work of separation less the cost of its two cuts, which is the potential's less what the bare slabs gain in DFT.", "check_against_measurements": {"summary": "The works were compared with published values for 30 pairs. The 6 pairs of solid elements, whose values rest on estimated surface energies, were 0.27 J/m² off (root mean square), but the 24 of a metal on a carbide, nitride or boride, mostly measured as liquid drops and then raised by 28% (the median by which the solid metals' calculated surface energies exceed their liquids' measured surface tensions), were 1.3 J/m² too high on average, and their differences hardly beat predicting none (1.15 against 1.26 J/m²). The work functions of 41 faces, nearly all of elements, were 0.31 eV off, and 0.11 eV too low on average. Works between other compounds, and the distance, are unchecked. About a fifth of the library was added after this comparison: most of its magnets, ordered alloys and semimetals, every crystal of over 24 atoms, and those with Pr, Nd or a noble gas.", "properties": {"work of separation": {"bar": "missed, with an error in a change of 1.18 J/m², against a bar of 0.45 and 1.44 for predicting no change", "least_change_taken_as_resolved": "1.45 J/m²"}, "contact potential": {"bar": "missed, with an error in a change of 0.41 eV, against a bar of 0.30 and 0.82 for predicting no change", "least_change_taken_as_resolved": "0.45 eV"}}}, "warnings": ["Nothing tests how far the two crystals would react in time, or whether this interface could be grown. Other faces, endings or oxygen contents can give very different values."], "substrate": {"formula": "Cu3Al", "space_group": "Pmmn", "lattice_lengths_A": [4.175, 5.096, 4.498], "face": "(001)", "cells_in_the_ending": 1, "outer_planes_before_relaxing": "Cu₂, CuAl at 0.8 Å, CuAl at 2.3 Å", "on_the_relaxed_bare_face": "each element's outermost atom lies at a depth of 0.0 Å for Cu and 0.6 Å for Al", "bare_work_function_eV": 4.82}, "film": {"formula": "Ir4Si5", "space_group": "P2_1/m", "lattice_lengths_A": [5.893, 3.611, 12.346], "face": "(001)", "cells_in_the_ending": 1, "outer_planes_before_relaxing": "Ir, Si at 0.3 Å, Si at 1.1 Å, Si at 2.1 Å", "on_the_relaxed_bare_face": "each element's outermost atom lies at a depth of 0.0 Å for Ir and 0.1 Å for Si", "note": "The lattice lengths are the unstrained crystal's, and the bare levels the strained film's.", "bare_work_function_eV": 5.05}, "fit": "3 cells of Ir₄Si₅(001) on 3 of Cu₃Al(001), with [1-10] along [110], in 63.8 Å² and 126 atoms; the film is strained by +5.0% and −4.8% in the plane and +0.2% along its normal", "values": {"work_of_separation_J_per_m2": 2.88, "shortest_distance_across_A": 2.26, "contact_potential_eV": 0.23}, "standard_errors": {"work_of_separation_J_per_m2": 0.1, "contact_potential_eV": 0.15, "shortest_distance_across_A": 0.02}, "definitions": {"work_of_separation_J_per_m2": "The energy to part the interface into two relaxed slabs, with the film still strained.", "shortest_distance_across_A": "The shortest distance between an atom of the substrate and one of the film.", "contact_potential_eV": "The film's work function less the substrate's, on the bare faces that join.", "standard_errors": "Rough allowances for tied endings, a field in a slab, charge in r²SCAN's bands or a semimetal's gap on the k-mesh. They aren't statistical, and leave out the method's own error."}, "search": ["the learned potential PET-MAD, with D3's dispersion, relaxed 48 placings of 6 pairs of endings, and has a work of separation of 3.39 J/m² for this one", "Cu₃Al ends, before relaxing and in one cell of its face, in Cu₂, CuAl at 0.8 Å, CuAl at 2.3 Å", "Ir₄Si₅ ends, before relaxing and in one cell of its face, in Ir, Si at 0.3 Å, Si at 1.1 Å, Si at 2.1 Å"], "other_endings": ["in the same DFT with Cu₃Al ending in CuAl, Cu₂ at 0.8 Å, Cu₂ at 2.2 Å and Ir₄Si₅ ending in Si, Ir at 0.3 Å, Ir at 1.5 Å, Si at 1.9 Å, which ranks 0.04 J/m² behind: contact potential +0.24 eV and work of separation 2.70 J/m², with a bare work function of 4.51 eV for Cu₃Al, a bare work function of 4.75 eV for Ir₄Si₅ and Si–Cu nearest across (its joined cell's furthest atom, of Si, moved 0.67 Å)", "in the same DFT with Ir₄Si₅ ending in Si, Ir at 0.3 Å, Ir at 1.5 Å, Si at 1.9 Å, which ranks 0.04 J/m² behind: contact potential −0.07 eV and work of separation 2.68 J/m², with a bare work function of 4.75 eV for Ir₄Si₅ and Si–Cu nearest across (its joined cell's furthest atom, of Si, moved 0.70 Å)", "another pair of endings ties with the first, in this ranking or in the potential's alone, so its values could have come first"], "bonding": "shortest distance across 2.26 Å (Si–Cu, the film's atom first); contacts within 1.17 times their covalent radii and 0.7 Å of both atoms' shortest: Si–Cu 17.2 per nm² at 2.26–2.59 Å, Ir–Cu 17.2 per nm² at 2.42–3.05 Å, Ir–Al 4.7 per nm² at 2.54–2.88 Å", "structure": {"cell_A": [[4.175, 5.096, 0.0], [-8.35, 5.096, 0.0], [0.0, 0.0, 38.4]], "symbols": "Cu Cu Cu Al Al Cu Cu Cu Cu Cu Cu Al Al Cu Cu Cu Cu Cu Cu Al Al Cu Cu Cu Cu Cu Cu Al Al Cu Cu Cu Cu Cu Cu Al Al Cu Cu Cu Cu Cu Cu Al Al Cu Cu Cu Cu Cu Cu Al Al Cu Cu Cu Cu Cu Cu Al Al Cu Cu Cu Cu Cu Cu Al Al Cu Cu Cu Ir Si Si Si Ir Ir Si Si Ir Ir Si Si Ir Ir Si Si Si Ir Ir Si Si Si Ir Ir Si Si Ir Ir Si Si Ir Ir Si Si Si Ir Ir Si Si Si Ir Ir Si Si Ir Ir Si Si Ir Ir Si Si Si Ir", "substrate_atoms": 72, "positions_from_the_learned_potential_A": [[-2.09, 6.36, 7.22], [-6.26, 3.83, 7.22], [-4.18, 5.09, 7.82], [-4.18, 7.64, 7.74], [-2.09, 5.1, 9.36], [-2.09, 7.64, 9.38], [-4.18, 6.38, 10.07], [-4.18, 8.91, 10.07], [-2.09, 6.37, 11.55], [-2.09, 8.92, 11.55], [-4.18, 5.1, 12.28], [-4.18, 7.64, 12.29], [-2.09, 5.1, 13.74], [-2.09, 7.64, 13.76], [-4.18, 6.36, 14.55], [-4.17, 8.89, 14.48], [-2.1, 6.38, 15.99], [-2.09, 8.91, 15.96], [-4.25, 5.12, 16.84], [-4.2, 7.64, 16.81], [-2.12, 4.92, 18.06], [-2.05, 7.63, 18.13], [-3.9, 6.46, 19.21], [-4.46, 9.02, 19.17], [-6.26, 6.36, 7.22], [2.09, 3.83, 7.22], [-4.18, 10.19, 7.82], [-0.0, 2.55, 7.74], [-6.26, 5.1, 9.36], [-6.26, 7.64, 9.38], [-0.0, 1.28, 10.07], [-0.0, 3.81, 10.07], [-6.26, 6.37, 11.55], [2.09, 3.82, 11.55], [0.0, 0.0, 12.28], [-0.0, 2.55, 12.29], [-6.26, 5.1, 13.74], [2.09, 2.55, 13.76], [0.0, 1.26, 14.47], [0.0, 3.84, 14.43], [-6.28, 6.34, 16.0], [2.1, 3.77, 15.93], [-4.19, 10.11, 16.59], [0.01, 2.62, 16.55], [-6.47, 5.02, 18.33], [-6.29, 7.51, 18.27], [-0.46, 1.3, 18.4], [-0.02, 3.66, 18.93], [2.09, 6.36, 7.22], [-2.09, 3.83, 7.22], [-0.0, 5.09, 7.82], [-4.18, 2.55, 7.74], [2.09, 5.1, 9.36], [-2.09, 2.55, 9.38], [-0.0, 6.38, 10.07], [-4.18, 3.81, 10.07], [-2.09, 1.28, 11.55], [-2.09, 3.82, 11.55], [-0.0, 5.1, 12.28], [0.0, 7.64, 12.29], [2.09, 5.1, 13.74], [-2.09, 2.55, 13.76], [0.02, 6.4, 14.49], [-4.19, 3.85, 14.52], [-2.06, 1.28, 16.03], [-2.1, 3.83, 15.89], [-0.02, 5.08, 16.59], [-4.11, 2.61, 16.73], [1.92, 4.96, 18.13], [-2.3, 2.58, 19.24], [-0.04, 6.25, 18.7], [-4.29, 3.99, 19.11], [0.92, 3.92, 31.18], [0.23, 1.63, 31.06], [-4.96, 7.68, 30.33], [0.01, 3.49, 29.19], [-0.48, 1.34, 28.61], [2.27, 4.02, 28.61], [-6.59, 7.05, 27.56], [-4.57, 9.56, 26.78], [0.08, 1.49, 25.87], [1.58, 3.93, 25.86], [-4.91, 7.75, 24.98], [-0.09, 3.5, 24.16], [-0.57, 1.43, 23.06], [2.03, 4.19, 22.94], [-6.68, 7.08, 22.54], [-4.37, 9.64, 21.5], [1.78, 3.63, 20.52], [0.85, 1.37, 20.43], [-0.48, 7.32, 31.18], [-1.16, 5.03, 31.06], [2.0, 5.98, 30.33], [-1.38, 6.89, 29.19], [-1.87, 4.74, 28.61], [-3.3, 2.33, 28.61], [0.37, 5.35, 27.56], [-1.79, 2.76, 26.78], [-1.31, 4.88, 25.87], [0.19, 7.33, 25.86], [2.07, 6.05, 24.91], [-1.5, 6.83, 24.21], [-2.07, 4.75, 23.2], [-3.47, 2.24, 23.02], [0.06, 5.24, 22.27], [-1.7, 2.89, 21.52], [-0.17, 7.25, 20.74], [-1.52, 5.06, 20.49], [-6.04, 5.62, 31.18], [-2.55, 8.42, 31.06], [-3.56, 4.29, 30.33], [-6.95, 5.19, 29.19], [-3.27, 8.14, 28.61], [-4.69, 5.72, 28.61], [-5.2, 3.65, 27.56], [-3.18, 6.16, 26.78], [-2.7, 8.28, 25.87], [-5.38, 5.63, 25.86], [-3.53, 4.33, 25.01], [-7.05, 5.2, 24.21], [-3.4, 8.22, 23.17], [-4.81, 5.8, 23.17], [-5.32, 3.64, 22.61], [-3.15, 6.36, 21.56], [-5.39, 5.53, 20.82], [-2.27, 8.47, 20.54]], "relaxed_positions_A": [[-2.09, 6.36, 7.22], [-6.26, 3.83, 7.22], [-4.18, 5.09, 7.82], [-4.18, 7.64, 7.74], [-2.09, 5.1, 9.36], [-2.09, 7.64, 9.38], [-4.18, 6.38, 10.07], [-4.18, 8.91, 10.07], [-2.09, 6.37, 11.55], [-2.09, 8.92, 11.55], [-4.18, 5.1, 12.28], [-4.18, 7.64, 12.29], [-2.09, 5.1, 13.74], [-2.09, 7.64, 13.76], [-4.19, 6.36, 14.56], [-4.17, 8.88, 14.49], [-2.12, 6.39, 16.0], [-2.09, 8.92, 15.98], [-4.26, 5.13, 16.87], [-4.23, 7.65, 16.85], [-2.13, 4.94, 18.12], [-2.11, 7.62, 18.14], [-4.0, 6.45, 19.24], [-4.45, 9.05, 19.21], [-6.26, 6.36, 7.22], [2.09, 3.83, 7.22], [-4.18, 10.19, 7.82], [-0.0, 2.55, 7.74], [-6.26, 5.1, 9.36], [-6.26, 7.64, 9.38], [0.0, 1.28, 10.07], [-0.0, 3.81, 10.07], [-6.26, 6.37, 11.55], [2.09, 3.82, 11.55], [0.0, 0.0, 12.28], [0.0, 2.55, 12.29], [-6.26, 5.1, 13.74], [2.09, 2.55, 13.76], [0.01, 1.26, 14.48], [-0.0, 3.86, 14.44], [-6.28, 6.34, 16.02], [2.09, 3.78, 15.94], [-4.19, 10.11, 16.6], [0.02, 2.64, 16.56], [-6.48, 5.03, 18.34], [-6.32, 7.51, 18.3], [-0.46, 1.33, 18.4], [-0.01, 3.69, 18.94], [2.09, 6.36, 7.22], [-2.09, 3.83, 7.22], [0.0, 5.09, 7.82], [-4.18, 2.55, 7.74], [2.09, 5.1, 9.36], [-2.09, 2.55, 9.38], [0.0, 6.38, 10.07], [-4.18, 3.81, 10.07], [-2.09, 1.28, 11.55], [-2.09, 3.82, 11.55], [0.0, 5.1, 12.28], [0.0, 7.64, 12.29], [2.09, 5.1, 13.74], [-2.09, 2.55, 13.76], [0.01, 6.41, 14.51], [-4.19, 3.85, 14.53], [-2.06, 1.3, 16.06], [-2.11, 3.83, 15.92], [-0.03, 5.1, 16.62], [-4.14, 2.62, 16.76], [1.93, 4.97, 18.15], [-2.29, 2.59, 19.31], [-0.05, 6.27, 18.74], [-4.33, 3.93, 19.1], [0.94, 3.9, 31.24], [0.25, 1.61, 31.12], [-4.93, 7.66, 30.39], [0.03, 3.47, 29.26], [-0.46, 1.32, 28.67], [2.29, 4.0, 28.67], [-6.57, 7.03, 27.62], [-4.55, 9.54, 26.84], [0.1, 1.47, 25.93], [1.6, 3.91, 25.92], [-4.89, 7.74, 25.03], [-0.06, 3.49, 24.22], [-0.54, 1.4, 23.16], [2.1, 4.12, 22.97], [-6.68, 7.03, 22.58], [-4.29, 9.61, 21.55], [1.82, 3.62, 20.55], [0.76, 1.42, 20.48], [-0.46, 7.3, 31.24], [-1.14, 5.01, 31.12], [2.02, 5.96, 30.39], [-1.36, 6.86, 29.26], [-1.85, 4.72, 28.67], [-3.28, 2.31, 28.67], [0.39, 5.33, 27.62], [-1.77, 2.74, 26.84], [-1.29, 4.86, 25.93], [0.21, 7.31, 25.92], [2.08, 6.03, 24.99], [-1.46, 6.82, 24.28], [-2.02, 4.75, 23.25], [-3.43, 2.23, 23.07], [0.13, 5.21, 22.35], [-1.63, 2.84, 21.57], [-0.1, 7.2, 20.8], [-1.45, 5.03, 20.57], [-6.02, 5.6, 31.24], [-2.53, 8.4, 31.12], [-3.54, 4.27, 30.39], [-6.93, 5.17, 29.26], [-3.24, 8.12, 28.67], [-4.67, 5.7, 28.67], [-5.17, 3.63, 27.62], [-3.16, 6.14, 26.84], [-2.68, 8.26, 25.93], [-5.35, 5.61, 25.92], [-3.5, 4.33, 25.06], [-7.03, 5.18, 24.27], [-3.35, 8.17, 23.24], [-4.82, 5.74, 23.2], [-5.3, 3.59, 22.62], [-3.16, 6.28, 21.6], [-5.5, 5.47, 20.83], [-2.26, 8.32, 20.58]], "largest_force_eV_per_A": 0.067}, "run_times": ["structure search with the learned potential PET-MAD and D3 (126 atoms): 387 s on 16 vCPUs (AMD EPYC).", "r²SCAN+rVV10 relaxation of a slab in our DFT code, 7 runs (54 to 126 atoms): 55 to 716 s each on 16 vCPUs (AMD EPYC, Intel Xeon).", "r²SCAN+rVV10 single point of a slab in our DFT code, 7 runs (54 to 126 atoms): 95 to 800 s each on 16 vCPUs (Intel Xeon)."]}